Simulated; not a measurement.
{"formula": "La5Ga2Sn", "space_group": "I4/mcm", "property": "plasma frequency and Fermi velocity", "method": {"name": "r²SCAN", "program": "The DFT code and BoltzTraP2 26.3.1", "known_error": "In our tests on 28 metals, its plasma frequencies missed the measured ones by 13% in the median and were mostly too high, most of all in the magnets Fe and FeSn, at 1.7 and 2.6 times the measured."}, "notes": ["BoltzTraP2 interpolated the bands from 728 irreducible k-points. The sums over the Fermi surface are at 300 K, without spin–orbit coupling. The plasma frequency is Drude's, unscreened. All electrons are taken to have one mean free path λ, which isn't calculated. Correlations that make electrons heavier are left out.", "These are the figures of the magnetic order that is given, and can change much with that order.", "The remaining notes are on the crystal's structure and ground state.", "r²SCAN can give a metal moments that are too large, or that the real one lacks, and can choose the wrong order."], "structure": {"cell": {"a": 8.451, "c": 14.017}, "sites": [["La", "4c", 0, 0, 0], ["La", "16l", 0.1694, 0.6694, 0.1453], ["Ga", "8h", 0.3776, 0.8776, 0], ["Sn", "4a", 0, 0, 0.25]], "relaxed_in": "r²SCAN", "starting_structure": "a calculated one from the Alexandria database"}, "values": {"plasma_frequency_eV": 1.63, "rms_fermi_velocity_1e5_m_per_s": 2.29, "resistivity_times_mean_free_path_1e-16_ohm_m2": 44.9, "lowest_plasma_frequency_eV": 1.48, "highest_plasma_frequency_eV": 1.9, "resistivity_times_mean_free_path_along_best_axis_1e-16_ohm_m2": 33.7, "resistivity_times_mean_free_path_along_worst_axis_1e-16_ohm_m2": 53.8, "spin_polarisation_of_current_percent": -8}, "ground_state": {"method": "r²SCAN", "program": "dft", "energy_above_hull_meV_per_atom": 0, "magnetic_order": "ferromagnetic"}, "notes_on_the_results": {"notes": ["The plasma frequency is 1.48 eV in the ab plane and 1.90 along c, with a root mean square of 1.63.", "The resistivity times λ is 53.8 × 10⁻¹⁶ Ω m² in the ab plane and 33.7 along c, with a harmonic mean of 44.9.", "The mean plasma frequency is 1.10 eV for the majority spin and 1.20 eV for the minority spin, which add in squares. In these sums the two spins have 0.24 and 0.37 states per eV and atom, with root-mean-square velocities of 2.48 and 2.15 × 10⁵ m/s. With one relaxation time, the current's spin polarisation is 8%, in favour of the minority spin."]}, "run_times": {"this_property": ["r²SCAN single point with band energies, 9 runs (16 atoms, 200 k-points, spin-polarised): from 33 s (bands at 22 k-points) to 3.0 min (bands at 728 k-points) on 16 vCPUs, summing to 15 min.", "BoltzTraP2, band interpolation and Boltzmann transport, 5 runs (16 atoms): from 4 s (24 bands, 50 irreducible k-points) to 20 s (24 bands, 728 irreducible k-points) on 4 vCPUs (AMD EPYC), summing to 47 s.", "Together these used 4.1 vCPU-hours."]}}